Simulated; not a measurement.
{"formula": "Y3Ag3TiS8", "space_group": "R-3m", "property": "infrared spectrum", "method": {"name": "r²SCAN, from the harmonic vibrations at Γ and the Born charges", "program": "dft", "known_error": "In our tests of r²SCAN on 200 measured infrared and Raman lines of 41 crystals, half of the frequencies were within 1.6% and nine in ten within 7%, soft ones worst, but no intensity was compared with a measurement."}, "notes": ["By symmetry, the optical modes are 3A1g + 4Eg, seen in Raman spectra alone; 7A2u + 10Eu, seen in infrared spectra alone; and 3A1u + A2g, seen in neither.", "Only a few kinds of bond are examined in naming a mode's motion, so it may also stretch others.", "The lines are at their harmonic, transverse frequencies, and a negative one is imaginary. Stability away from Γ wasn't calculated. Intensities are areas, averaged over directions and for a mole of the formula as it's written. A relative one has the largest as 100, and is null where symmetry forbids the line. Brackets give the direction of the field that is absorbed. Only the main shares of the kinetic energy are given.", "The remaining notes are on the crystal's structure and ground state.", "r²SCAN puts Cu's and Ag's filled d levels too high, so such a compound's gap is typically 0.6 to 1.1 eV too narrow, and can close."], "caution": "Some of these results are doubtful; see the notes after them.", "values": {"infrared_active_lines": 17, "strongest_line_cm-1": 147, "its_intensity_km_per_mol": 4414, "total_intensity_km_per_mol": 9024, "highest_polar_longitudinal_frequency_cm-1": 320, "lines": [{"frequency_cm-1": -14, "symmetry": "A1u", "relative_intensity": null, "raman_active": false, "kinetic_energy": "Ag 98%"}, {"frequency_cm-1": 22, "symmetry": "Eu (⊥ c)", "relative_intensity": 0, "raman_active": false, "kinetic_energy": "Ag 74%"}, {"frequency_cm-1": 24, "symmetry": "Eu (⊥ c)", "relative_intensity": 0, "raman_active": false, "kinetic_energy": "Ag 71%, Y 21%"}, {"frequency_cm-1": 43, "symmetry": "Eu (⊥ c)", "relative_intensity": 0, "raman_active": false, "kinetic_energy": "Ag 78%"}, {"frequency_cm-1": 48, "symmetry": "A2u (∥ c)", "relative_intensity": 0, "raman_active": false, "kinetic_energy": "Ag 48%, Ti 31%"}, {"frequency_cm-1": 70, "symmetry": "A2u (∥ c)", "relative_intensity": 1, "raman_active": false, "kinetic_energy": "Ag 46%, Y 30%, Ti 19%"}, {"frequency_cm-1": 70, "symmetry": "Eu (⊥ c)", "relative_intensity": 17, "raman_active": false, "kinetic_energy": "Y 55%, Ag 28%"}, {"frequency_cm-1": 76, "symmetry": "A2u (∥ c)", "relative_intensity": 3, "raman_active": false, "kinetic_energy": "Ag 64%, S 23%"}, {"frequency_cm-1": 94, "symmetry": "A1u", "relative_intensity": null, "raman_active": false, "kinetic_energy": "Y 85%"}, {"frequency_cm-1": 102, "symmetry": "Eu (⊥ c)", "relative_intensity": 13, "raman_active": false, "kinetic_energy": "Y 65%, Ti 19%"}, {"frequency_cm-1": 147, "symmetry": "Eu (⊥ c)", "relative_intensity": 100, "raman_active": false, "kinetic_energy": "S 66%, Y 33%"}, {"frequency_cm-1": 162, "symmetry": "A2u (∥ c)", "relative_intensity": 0, "raman_active": false, "kinetic_energy": "S 50%, Y 44%"}, {"frequency_cm-1": 182, "symmetry": "Eu (⊥ c)", "relative_intensity": 3, "raman_active": false, "kinetic_energy": "S 54%, Ti 26%, Y 16%"}, {"frequency_cm-1": 191, "symmetry": "Eg", "relative_intensity": null, "raman_active": true, "kinetic_energy": "S 100%", "motion": "stretches Ti–S"}, {"frequency_cm-1": 199, "symmetry": "Eg", "relative_intensity": null, "raman_active": true, "kinetic_energy": "S 100%"}, {"frequency_cm-1": 208, "symmetry": "A1g", "relative_intensity": null, "raman_active": true, "kinetic_energy": "S 100%"}, {"frequency_cm-1": 211, "symmetry": "A2g", "relative_intensity": null, "raman_active": false, "kinetic_energy": "S 100%"}, {"frequency_cm-1": 216, "symmetry": "Eu (⊥ c)", "relative_intensity": 35, "raman_active": false, "kinetic_energy": "S 75%, Y 22%"}, {"frequency_cm-1": 220, "symmetry": "Eg", "relative_intensity": null, "raman_active": true, "kinetic_energy": "S 100%"}, {"frequency_cm-1": 228, "symmetry": "A1u", "relative_intensity": null, "raman_active": false, "kinetic_energy": "S 86%"}, {"frequency_cm-1": 242, "symmetry": "A2u (∥ c)", "relative_intensity": 0, "raman_active": false, "kinetic_energy": "S 70%, Y 20%", "motion": "stretches Ti–S"}, {"frequency_cm-1": 257, "symmetry": "Eu (⊥ c)", "relative_intensity": 0, "raman_active": false, "kinetic_energy": "S 68%, Y 19%"}, {"frequency_cm-1": 263, "symmetry": "A2u (∥ c)", "relative_intensity": 22, "raman_active": false, "kinetic_energy": "S 59%, Y 31%"}, {"frequency_cm-1": 273, "symmetry": "A2u (∥ c)", "relative_intensity": 9, "raman_active": false, "kinetic_energy": "S 53%, Y 30%, Ti 17%"}, {"frequency_cm-1": 276, "symmetry": "Eu (⊥ c)", "relative_intensity": 0, "raman_active": false, "kinetic_energy": "S 67%, Y 21%"}, {"frequency_cm-1": 286, "symmetry": "A1g", "relative_intensity": null, "raman_active": true, "kinetic_energy": "S 100%"}, {"frequency_cm-1": 296, "symmetry": "A1g", "relative_intensity": null, "raman_active": true, "kinetic_energy": "S 100%"}, {"frequency_cm-1": 301, "symmetry": "Eg", "relative_intensity": null, "raman_active": true, "kinetic_energy": "S 100%"}]}, "structure": {"cell": {"a": 7.798, "c": 18.936}, "sites": [["Ag", "9d", 0.5, 0, 0.5], ["Y", "9e", 0.5, 0, 0], ["Ti", "3a", 0, 0, 0], ["S", "6c", 0, 0, 0.2527], ["S", "18h", 0.1522, 0.8478, 0.0742]], "relaxed_in": "r²SCAN", "starting_structure": "a calculated one from the Alexandria database"}, "ground_state": {"method": "r²SCAN", "program": "dft", "energy_above_hull_meV_per_atom": 65, "magnetic_order": "none"}, "notes_on_the_results": {"notes": ["The Born charges, as means over directions and each element's atoms, are 1.41 for Ag, 3.90 for Y, 5.24 for Ti and −2.65 for S. A line's dipole needn't follow from the mean Born charges, since their principal values run from 0.98 to 1.87 for Ag, from 1.87 to 5.82 for Y, from 3.94 to 5.89 for Ti and from −3.51 to −1.91 for S.", "The lowest vibration at Γ, at 14i cm⁻¹, is too near zero to tell whether the crystal would distort."]}, "run_times": {"this_property": ["r²SCAN DFPT Γ-point phonons, permittivity and Born charges with their ground state (15 atoms, 4×4×4 k-mesh, further k-points of its own for the field's response): 91 s on 16 vCPUs (Intel Xeon)."]}}